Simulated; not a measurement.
{"formula": "BaYbAsBr", "space_group": "R3m", "property": "orbital make-up of the electronic states", "method": {"name": "r²SCAN+rVV10, with Löwdin's projections of the states", "program": "our DFT code", "known_error": "In our tests on 61 crystals, our DFT code and VASP agreed within 0.05 eV on a centre and 1 point on a share nine times in ten, but another choice of orbitals often changes a share by 10 to 60% of itself, and typically moves a centre by 0.1 eV, or by 0.3 for an early metal's d and 0.7 for a metal's p."}, "notes": ["Our DFT code projects the states on free atoms' orbitals, made orthogonal by Löwdin's method, and our own script averages over energy, so counts and shares are approximate.", "A shell's centre is the mean energy of the middle 80% of its filled states, over all its element's atoms, and its marks are the means around their 10% and 90% points. Its count includes its share of the bonds, so a formally empty shell has one too.", "Densities of states are of both spins, and are converged to about 5%, except beside narrow peaks and in dips. Those at the Fermi level are averaged over about 0.1 eV, so beside a steep edge they take in its tail.", "Most metals' empty p shells aren't projected on, so their neighbours' counts and shares take in part of that weight.", "The empty d shell of Ba is projected on for the shares, and not for the counts.", "The d shells of Ba and Yb are wide enough to take in part of the neighbours' states, so their weight in the filled states and at the Fermi level can be too high.", "These states are calculated without spin–orbit coupling, which would split Ba 5p, Br 4p and Yb 4f.", "The remaining notes are on the crystal's structure and ground state.", "r²SCAN binds trivalent Yb too weakly, by about 0.6 eV for each Yb atom beyond its usual error, and divalent YbCl₂ by 0.4, in our tests against measurement."], "caution": "The crystal's structure or ground state is in some doubt; see the notes after the results.", "values": {"filled_shells": {"Ba 5p": {"electrons_per_atom": 5.9, "centre_eV": -14.29, "lower_mark_eV": -14.5, "upper_mark_eV": -13.7}, "Yb 5d": {"electrons_per_atom": 1.4, "centre_eV": null, "lower_mark_eV": null, "upper_mark_eV": -1.3}, "Yb 4f": {"electrons_per_atom": 13.8, "centre_eV": -0.13, "lower_mark_eV": -0.2, "upper_mark_eV": -0.1}, "As 4s": {"electrons_per_atom": 1.6, "centre_eV": -10.17, "lower_mark_eV": -10.9, "upper_mark_eV": -10.0}, "As 4p": {"electrons_per_atom": 4.4, "centre_eV": -2.16, "lower_mark_eV": -3.0, "upper_mark_eV": -1.7}, "Br 4p": {"electrons_per_atom": 5.5, "centre_eV": -5.9, "lower_mark_eV": -6.3, "upper_mark_eV": -5.5}}, "states_at_the_fermi_level_per_eV_per_atom": null, "mean_states_per_eV_per_atom_in_ranges_from_the_fermi_level": {"−1.5 to 0 eV": 2.33, "−0.3 to 0 eV": 11.67, "0 to 0.3 eV": 0.16, "0 to 1.5 eV": 0.39}, "shares_at_the_fermi_level_percent": {"Yb 4f": 97, "Ba 5d": 1, "Yb 5d": 1, "As 4p": 1}, "states_at_the_fermi_level_per_eV_per_atom_of_its_element": null}, "structure": {"cell": {"a": 4.442, "c": 22.087}, "sites": [["Ba", "3a", 0, 0, 0], ["Yb", "3a", 0, 0, 0.4795], ["As", "3a", 0, 0, 0.7519], ["Br", "3a", 0, 0, 0.2312]], "relaxed_in": "r²SCAN+rVV10", "starting_structure": "a calculated one from the Open Quantum Materials Database"}, "ground_state": {"method": "r²SCAN+rVV10", "program": "our DFT code", "energy_above_hull_meV_per_atom": 90, "magnetic_order": "ferromagnetic", "kind_of_order_is_decided_in_this_method": false}, "notes_on_the_results": {"notes": ["Part of Yb 5d lies far down, among the s bands, which pull its lower mark down to −10.5 eV, and can pull its centre too, which comes out at −4.20 eV, so neither is given as a value.", "Energies are from the Fermi level, and states are counted down to −12 eV, or −17 for Ba 5p, Yb 5d, As 4s, As 4p and Br 4p. A shell may have gaps between its marks, so its centre is a mean and needn't be a level. Weight in a distant band can pull a mark far out, and the centre too.", "No value is given for the states at the Fermi level, since the states vary too steeply with energy there for an average to describe them.", "Within 1.5 eV of the Fermi level the density of states, per eV and atom and averaged over about 0.1 eV, is highest (15.98) at −0.15 eV. It stays above half of that from −0.23 to −0.03 eV. Unaveraged, it is under 0.002, as in a gap or a very light band, from about −1.58 to −0.23 eV.", "The remaining notes are on the crystal's structure and ground state.", "The magnetic order is undecided, since no order with opposed spins was tried. DFT often gives a metal weak moments that the real one lacks, so this one's may not be real.", "r²SCAN puts ytterbium's filled 4f states too high, which often closes a gap, and then makes its magnetic order unreliable. In that functional the crystal's electrons nearly fill whole bands, so the real one may well be a semiconductor.", "Its moment on Yb probably comes from its 4f states lying too high, since divalent Yb has none."]}, "run_times": {"this_property": ["Our DFT code, r²SCAN+rVV10 single point with density of states, 2 runs (4 atoms, 9×9×9 k-mesh, 17×17×17 k-mesh for the density of states, spin-polarised): 1.8 min each on 16 vCPUs (Intel Xeon).", "Of these, the runs added for the analysis of the shells (methods run: r²SCAN+rVV10) used 29 vCPU-minutes.", "Of these, the runs added for the analysis of the Fermi level (methods run: r²SCAN+rVV10) used 28 vCPU-minutes.", "A calculation may also rest on runs that weren't added for it."]}}